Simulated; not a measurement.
{"material": "amorphous SiO₂/largely crystalline HfO₂ with an oxide layer of 50% Al and 50% Eu", "family": "dipole layers between amorphous silica and largely crystalline hafnia", "design": {"dopant": "Eu", "codopant": "Al", "share": 50}, "added_cations_1e14_per_cm2": {"Al": 3.63, "Eu": 3.63}, "method": "Learned potentials made this structure. NEP89 quenched the two films, and PET-MAD relaxed them, and then, with every mass set to 25 u, melted the middle of the stack at 5000 K, held it at 3200 K for 4.5 ps, cooled it to 1400 K in 9 ps and then to 100 K, and relaxed it. r²SCAN in VASP at 420 eV (PAW, Γ point, dipole correction) then relaxed it for up to 12 steps, towards 0.12 eV/Å. Atoms tagged 0 stayed where the potentials put them, and those tagged 2 moved as one body. A threshold shift is the vacuum step of a blank, which is the same stack with a layer of HfO₂, less this stack's. The learned potential is poor for open 4f shells, so it melted Y in place of Eu, and only the DFT relaxation tells the two apart. There Eu is trivalent, with its 4f electrons held in the core, so their levels are left out of the gap. Our DFT code has no PAW file of Eu, Gd or Yb with 4f in the core, so VASP calculated these cells. The undoped ones are our DFT code's.", "check_against_measurements": "This method missed its check: for six elements, differences between mean shifts were 0.32 V off, where 0.25 was allowed and predicting no change gives 0.44. That supports a large change's direction, and not its size. The other quantities are unchecked. Measured with Al alone, in other stacks: +40 mV for each 10¹⁴/cm² (Suarez-Segovia et al., IEEE Electron Device Letters), and +0.12 V for 0.56 nm of its oxide (Zheng et al., IEEE Transactions on Electron Devices, 2022). No measured shift was compared for Eu.", "limits": "There is no silicon channel, gate metal or fixed charge, and the layer was put at the interface by hand. The potentials have no explicit long-range electrostatics. PET-MAD's energies favour large dipoles more than r²SCAN's do, so it probably exaggerates differences between layers. The slab's free faces can set its gap. The melt's height is fixed by an assumed volume for each oxide, which the added thickness mostly repeats.", "note": "This is one small glass. Its step scatters from glass to glass by 0.6 to 1.2 V, depending on the layer, so only the mean of many is a prediction. A state's shares are of its weight inside VASP's PAW spheres, and another division would give other shares.", "zero_of_the_shifts": "The blank only adds HfO₂ to HfO₂, which should shift nothing, yet its vacuum step lies 0.26 ± 0.05 V from that of the stack with no layer, for an unknown cause. So the zero of these shifts is unsure by about that much, and those from the blank were mostly more negative than the measured ones. This layer's mean shift is negative from the blank and positive from the stack with no layer, so the calculation doesn't show which way it moves a threshold.", "threshold_shift_of_all_cells_V": {"mean": -0.202, "standard_error": 0.072, "cells": 128, "mean_from_the_stack_with_no_layer": 0.062}, "r2SCAN": {"vacuum_step_hafnia_less_silica_eV": -0.543, "slab_gap_eV": 4.354, "highest_filled_state_shares": {"Si": 0.0, "O": 0.95, "Hf": 0.05, "Al": 0.0, "Eu": 0.0}, "lowest_empty_state_shares": {"Si": 0.08, "O": 0.3, "Hf": 0.23, "Al": 0.02, "Eu": 0.38}, "threshold_shift_V": -0.849, "largest_force_left_eV_per_angstrom": 0.655, "dopants": {"Al": {"effective_coordination_number": 4.23, "oxygen_bond_angstrom": 1.791, "share_of_its_oxygens_on_Si": 0.27, "share_of_its_oxygens_on_Hf": 0.67}, "Eu": {"effective_coordination_number": 5.21, "oxygen_bond_angstrom": 2.296, "share_of_its_oxygens_on_Si": 0.16, "share_of_its_oxygens_on_Hf": 0.84}}, "Si_O_Si_bridges": 45, "oxygens_on_one_Si": 6, "O_O_bonds": 0}, "structure_from_the_learned_potentials": {"cell_angstrom": [10.5, 10.5, 29.0], "elements": "Si O O O O O O O O O Si Si O Si O O O O O Si O O Si Si Si O O Si O O O O O Si Si Si Si O O O Si O Si O O Si O Si O O O O O O O Si Si O O Si O Si Si O O Si O O O O O Si Hf Hf O Hf Hf O O O Hf O Hf O O O O O O O O O O O Hf Hf O O O O O O O O O O O Hf O O O Hf O Hf Hf O Hf O O Hf O Hf Hf O O Hf O O Hf O O Hf Hf O Hf O O O Hf O Hf O O Hf Al Eu O Eu O Al O Eu Al O Eu O O O O O O O Al O", "tags": "01001000000011111010000110011010001111010101011010101011001001100001111011121212221222222221112211222112122112121211121212221112211121211112122111111111111111111111", "positions_angstrom": [[1.001, 0.464, 6.406], [0.885, 9.196, 10.05], [0.733, 9.462, 5.779], [10.414, 1.648, 6.064], [2.876, 8.338, 11.661], [9.079, 9.995, 8.743], [3.467, 5.588, 7.618], [7.79, 6.24, 5.418], [2.524, 7.428, 5.792], [0.857, 7.606, 7.73], [3.625, 1.691, 6.869], [9.263, 5.832, 6.0], [9.984, 1.513, 13.152], [3.926, 7.86, 12.777], [7.108, 1.099, 12.97], [8.319, 3.606, 12.424], [6.612, 5.609, 12.037], [1.061, 4.887, 7.967], [1.351, 10.373, 12.369], [0.24, 6.236, 8.36], [2.949, 3.075, 7.356], [9.174, 3.035, 8.097], [0.988, 7.881, 6.128], [8.017, 5.005, 11.603], [2.196, 3.916, 11.363], [4.939, 6.402, 5.469], [7.831, 2.153, 6.039], [0.453, 1.28, 11.942], [0.189, 6.425, 9.941], [4.55, 7.909, 7.55], [4.596, 1.642, 10.517], [6.599, 3.22, 8.097], [0.977, 0.293, 8.011], [2.572, 4.368, 8.23], [7.366, 2.352, 12.004], [0.065, 10.38, 9.283], [0.202, 6.301, 11.542], [7.311, 9.082, 10.604], [10.41, 6.859, 5.408], [5.405, 8.397, 12.326], [3.802, 6.824, 6.584], [7.613, 2.284, 10.36], [9.294, 2.764, 6.474], [8.105, 4.738, 9.962], [5.089, 1.95, 6.202], [5.776, 8.551, 10.783], [2.681, 4.129, 9.829], [7.906, 3.385, 9.074], [1.487, 2.498, 11.614], [3.947, 0.714, 8.103], [4.196, 1.164, 13.22], [9.305, 6.053, 7.624], [10.342, 0.975, 10.461], [6.349, 5.993, 7.579], [1.326, 5.167, 11.904], [4.477, 2.207, 12.042], [7.565, 9.588, 9.073], [6.233, 4.165, 5.643], [0.493, 7.756, 12.225], [6.339, 5.727, 5.973], [6.504, 0.295, 8.848], [4.952, 0.496, 9.366], [1.388, 8.937, 11.55], [2.498, 0.951, 5.958], [7.126, 8.416, 8.054], [6.422, 2.822, 6.51], [9.533, 4.225, 5.748], [9.235, 5.958, 12.056], [5.638, 7.204, 9.877], [5.844, 3.124, 12.271], [4.705, 9.596, 10.128], [5.906, 7.376, 8.285], [9.021, 2.864, 19.39], [0.045, 5.466, 17.63], [1.814, 4.135, 18.022], [8.9, 7.022, 23.164], [5.388, 8.14, 19.456], [1.896, 8.277, 21.579], [3.627, 4.219, 19.836], [1.9, 0.302, 21.774], [3.649, 9.689, 22.063], [5.399, 8.277, 21.581], [8.914, 8.1, 19.496], [0.152, 5.873, 23.587], [3.649, 3.066, 23.534], [8.899, 5.55, 21.778], [0.149, 8.312, 23.536], [5.397, 3.026, 21.578], [7.145, 3.065, 23.533], [7.148, 8.315, 23.539], [3.65, 0.626, 23.588], [3.751, 6.911, 19.517], [5.813, 4.468, 17.703], [1.877, 6.612, 17.807], [3.649, 4.438, 22.063], [0.149, 9.687, 22.066], [0.152, 9.389, 19.832], [1.867, 1.583, 17.556], [0.15, 3.064, 23.532], [7.148, 0.625, 23.592], [1.9, 3.027, 21.578], [7.401, 1.623, 19.552], [10.448, 6.86, 19.365], [3.65, 5.875, 23.59], [7.155, 9.4, 19.911], [8.898, 8.277, 21.581], [5.401, 0.301, 21.774], [1.867, 2.771, 19.508], [3.704, 8.434, 14.276], [5.398, 5.552, 21.774], [0.117, 10.388, 15.868], [7.149, 9.688, 22.068], [4.124, 0.289, 15.864], [1.901, 7.022, 23.161], [3.477, 5.412, 18.098], [8.747, 4.5, 18.043], [5.869, 0.823, 14.785], [8.898, 0.301, 21.778], [3.702, 9.417, 19.864], [5.4, 1.773, 23.161], [5.468, 9.391, 17.941], [8.899, 1.773, 23.163], [5.398, 7.023, 23.164], [7.147, 5.876, 23.588], [7.181, 4.224, 19.994], [5.144, 7.072, 15.168], [0.139, 4.104, 19.952], [0.15, 0.625, 23.588], [1.9, 1.774, 23.161], [9.676, 6.883, 16.607], [0.19, 1.571, 19.576], [0.231, 0.19, 18.034], [7.148, 4.438, 22.063], [1.653, 2.114, 14.964], [0.15, 4.438, 22.062], [4.582, 6.718, 16.944], [7.166, 6.914, 19.001], [8.901, 9.375, 17.897], [7.184, 0.274, 18.07], [1.902, 5.552, 21.771], [1.875, 8.005, 19.341], [3.645, 8.316, 23.533], [8.898, 3.027, 21.579], [3.779, 0.209, 18.052], [7.214, 5.205, 18.546], [9.906, 2.002, 15.308], [0.252, 3.89, 16.197], [2.345, 0.172, 14.709], [1.977, 9.476, 17.931], [1.929, 3.129, 16.425], [4.111, 6.278, 12.997], [5.436, 2.803, 19.42], [5.262, 4.9, 12.884], [6.116, 2.593, 15.34], [8.795, 8.652, 15.793], [5.497, 1.375, 17.798], [9.104, 1.556, 17.58], [7.34, 0.055, 15.918], [3.616, 3.68, 12.192], [5.514, 5.084, 14.678], [6.868, 7.836, 15.228], [3.579, 3.913, 16.395], [5.295, 3.937, 16.04], [3.529, 1.569, 19.527]]}, "structure_after_r2SCAN": {"cell_angstrom": [10.5, 10.5, 29.0], "elements": "Si O O O O O O O O O Si Si O Si O O O O O Si O O Si Si Si O O Si O O O O O Si Si Si Si O O O Si O Si O O Si O Si O O O O O O O Si Si O O Si O Si Si O O Si O O O O O Si Hf Hf O Hf Hf O O O Hf O Hf O O O O O O O O O O O Hf Hf O O O O O O O O O O O Hf O O O Hf O Hf Hf O Hf O O Hf O Hf Hf O O Hf O O Hf O O Hf Hf O Hf O O O Hf O Hf O O Hf Al Eu O Eu O Al O Eu Al O Eu O O O O O O O Al O", "tags": "01001000000011111010000110011010001111010101011010101011001001100001111011121212221222222221112211222112122112121211121212221112211121211112122111111111111111111111", "positions_angstrom": [[1.001, 0.464, 6.406], [0.849, 9.146, 10.004], [0.733, 9.462, 5.779], [10.414, 1.648, 6.064], [2.894, 8.451, 11.656], [9.079, 9.995, 8.743], [3.467, 5.588, 7.618], [7.79, 6.24, 5.418], [2.524, 7.428, 5.792], [0.857, 7.606, 7.73], [3.625, 1.691, 6.869], [9.263, 5.832, 6.0], [9.852, 1.548, 12.852], [3.895, 7.548, 12.549], [7.142, 1.046, 12.743], [8.346, 3.644, 12.366], [6.682, 5.682, 11.917], [1.061, 4.887, 7.967], [1.331, 10.425, 12.23], [0.24, 6.236, 8.36], [2.949, 3.075, 7.356], [9.174, 3.035, 8.097], [0.988, 7.881, 6.128], [8.073, 5.045, 11.553], [2.255, 3.941, 11.351], [4.939, 6.402, 5.469], [7.831, 2.153, 6.039], [0.466, 1.333, 11.772], [0.212, 6.436, 9.939], [4.55, 7.909, 7.55], [4.59, 1.66, 10.439], [6.599, 3.22, 8.097], [0.977, 0.293, 8.011], [2.572, 4.368, 8.23], [7.433, 2.37, 11.919], [0.062, 10.347, 9.24], [0.249, 6.301, 11.537], [7.336, 9.06, 10.607], [10.41, 6.859, 5.408], [5.396, 8.225, 12.332], [3.802, 6.824, 6.584], [7.691, 2.276, 10.294], [9.294, 2.764, 6.474], [8.174, 4.747, 9.925], [5.089, 1.95, 6.202], [5.809, 8.52, 10.812], [2.748, 4.194, 9.824], [7.906, 3.385, 9.074], [1.482, 2.538, 11.445], [3.947, 0.714, 8.103], [4.401, 1.112, 13.12], [9.305, 6.053, 7.624], [10.363, 1.006, 10.316], [6.349, 5.993, 7.579], [1.323, 5.146, 11.912], [4.562, 2.195, 11.969], [7.565, 9.588, 9.073], [6.233, 4.165, 5.643], [0.532, 7.773, 12.233], [6.339, 5.727, 5.973], [6.504, 0.295, 8.848], [4.955, 0.478, 9.36], [1.395, 8.954, 11.49], [2.498, 0.951, 5.958], [7.126, 8.416, 8.054], [6.422, 2.822, 6.51], [9.533, 4.225, 5.748], [9.28, 5.991, 12.064], [5.641, 7.207, 9.863], [5.9, 3.175, 12.078], [4.754, 9.603, 10.184], [5.906, 7.376, 8.285], [9.369, 2.545, 18.785], [0.453, 5.199, 17.345], [2.229, 3.944, 17.478], [9.315, 6.676, 22.463], [5.791, 7.708, 18.769], [2.311, 7.931, 20.879], [4.01, 3.879, 19.208], [2.314, -0.044, 21.074], [4.064, 9.343, 21.363], [5.814, 7.931, 20.881], [9.376, 7.739, 18.706], [0.567, 5.527, 22.887], [4.064, 2.72, 22.834], [9.314, 5.204, 21.077], [0.564, 7.966, 22.836], [5.812, 2.68, 20.878], [7.56, 2.719, 22.833], [7.563, 7.969, 22.838], [4.065, 0.28, 22.887], [4.039, 6.56, 19.131], [6.124, 4.359, 17.116], [2.306, 6.401, 17.204], [4.064, 4.091, 21.363], [0.564, 9.341, 21.365], [0.581, 9.088, 19.136], [2.074, 1.475, 16.866], [0.565, 2.718, 22.832], [7.563, 0.279, 22.892], [2.314, 2.681, 20.878], [7.728, 1.287, 18.935], [11.015, 6.556, 19.028], [4.065, 5.529, 22.89], [7.609, 9.012, 19.234], [9.313, 7.931, 20.881], [5.816, -0.045, 21.073], [2.247, 2.467, 18.827], [3.692, 7.8, 14.122], [5.813, 5.205, 21.074], [0.445, 10.217, 15.327], [7.564, 9.342, 21.367], [4.519, -0.286, 15.343], [2.316, 6.676, 22.461], [3.862, 5.2, 17.643], [9.116, 4.154, 17.364], [6.183, 0.824, 14.64], [9.313, -0.045, 21.078], [4.139, 9.052, 19.156], [5.815, 1.426, 22.461], [5.954, 9.137, 17.358], [9.314, 1.427, 22.463], [5.814, 6.676, 22.463], [7.562, 5.53, 22.887], [7.61, 3.885, 19.303], [5.448, 7.289, 15.097], [0.492, 3.838, 19.197], [0.565, 0.279, 22.888], [2.315, 1.428, 22.461], [9.84, 6.83, 16.787], [0.595, 1.287, 19.018], [0.627, -0.042, 17.462], [7.563, 4.092, 21.362], [1.843, 2.068, 14.375], [0.565, 4.092, 21.362], [5.134, 6.761, 16.917], [7.596, 6.577, 18.442], [9.322, 9.273, 17.32], [7.613, -0.052, 17.498], [2.317, 5.206, 21.071], [2.273, 7.744, 18.755], [4.06, 7.97, 22.833], [9.313, 2.68, 20.879], [4.234, -0.218, 17.425], [7.632, 4.924, 17.898], [10.084, 2.03, 14.961], [0.66, 3.964, 15.651], [2.527, 0.042, 14.371], [2.393, 9.295, 17.277], [2.247, 3.071, 15.802], [3.943, 6.045, 12.05], [5.81, 2.505, 18.672], [5.242, 4.948, 12.543], [6.513, 2.719, 14.78], [9.278, 8.47, 15.219], [5.942, 1.104, 16.892], [9.488, 1.345, 17.076], [7.821, -0.066, 15.368], [3.63, 3.577, 12.189], [5.451, 5.38, 14.33], [7.259, 7.728, 14.93], [3.922, 3.735, 15.823], [5.593, 3.986, 15.45], [3.894, 1.248, 18.733]]}, "run_times": ["melt and quench of 2 cells with the learned potential PET-MAD, 64 runs (164 atoms): 2,429 to 6,359 s each on 4 vCPUs (AMD EPYC, Intel Xeon).", "r²SCAN relaxation in VASP, 128 runs (164 atoms): 1,006 to 4,947 s each on 16 vCPUs (AMD EPYC, Intel Xeon).", "HSE06 single point in VASP, 4 runs (164 atoms): 1,212 to 1,855 s each on 16 vCPUs (AMD EPYC)."]}